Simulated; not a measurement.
{"formula": "GdYO2", "space_group": "P6_3/mmc", "property": "Bader charges", "method": {"name": "r²SCAN, with Bader's analysis of the density", "program": "our DFT code", "known_error": "In our tests on over 100 crystals, our DFT code's and VASP's mean charges of an element differed by 0.01 e in the median, and by about 0.3 e at most, in perchlorates, where our DFT code's match a calculation with all the electrons."}, "notes": ["A Bader charge is not an oxidation state: in a salt it's usually smaller, and in an alloy it also counts how the atoms share the space.", "Our own script averages the atoms' charges, and gives any maximum of the density on a bond between two like atoms of a non-metal or metalloid to those atoms.", "Electrons between the atoms, as in an electride, count as an atom's unless the density has a maximum there.", "The remaining notes are on the crystal's structure and ground state.", "Without a U, r²SCAN can turn an insulating oxide or halide with moments into a metal.", "r²SCAN can choose the wrong magnetic order in a metal."], "structure": {"cell": {"a": 3.594, "c": 13.1}, "sites": [["Gd", "2c", "1/3", "2/3", 0.25], ["Y", "2a", 0, 0, 0], ["O", "4f", "1/3", "2/3", 0.0794]], "relaxed_in": "r²SCAN", "starting_structure": "a calculated one from the Materials Project"}, "values": {"mean_charges_e": {"Gd": 0.77, "Y": 2.2, "O": -1.48}, "mean_basin_volumes_Å3": {"Gd": 28.4, "Y": 13.1, "O": 15.9}}, "ground_state": {"method": "r²SCAN", "program": "our DFT code", "energy_above_hull_meV_per_atom": 98, "magnetic_order": "antiferromagnetic"}, "run_times": {"this_property": ["Our DFT code, r²SCAN single point with Bader charges (16 atoms, 392 k-points, spin-polarised): 1.8 min on 16 vCPUs (AMD EPYC)."]}}